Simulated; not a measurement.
{"formula": "ZrTiRu", "space_group": "P4/nmm", "property": "optical response and colour of a metal", "method": {"name": "r²SCAN", "program": "dft", "known_error": "In our tests on 21 metals, its reflectance near 633 nm missed the measured one by 4 percentage points in the median, but by 19 to 28 in copper, TiN and AuAl₂, and in an earlier test by 38 in VN."}, "notes": ["The spectrum is that of independent particles, without local fields or spin–orbit coupling. The free electrons' damping isn't calculated, but taken as 0.1 eV. The transitions between bands are smeared by 0.1 eV, and their lifetimes, which would smooth peaks and dips, are left out.", "A reflectance is a flat surface's at normal incidence, and the colour is that of its mirror reflection in daylight. They and ε are means over polarisations. The film is free-standing and has that mean ε, and the sunlight is AM1.5G. The sphere is far smaller than the wavelength, and a value for a range is a mean over photon energy. The dip is the lowest clear local minimum from 390 to 750 nm, and its place is only rough.", "The lowest plasmon is taken as the first energy at which ε₁ rises through zero with an ε₂ under 2, or under 5 if that zero is sharp. The strongest peak of energy loss can lie far higher. Over 8 eV ε₁ often grazes zero, so the plasmon can be many eV wide, and another zero could have counted. Its energy hasn't been tested against measurement."], "values": {"unscreened_plasma_energy_of_free_electrons_eV": 4.03, "least_unscreened_plasma_energy_over_polarisations_eV": 2.71, "polarisation_of_plasmon_and_onset": "across c", "lowest_plasmon_eV": 10.15, "interband_onset_eV": null, "reflectance_percent": {"450 nm": 55, "550 nm": 55, "633 nm": 56, "650 nm": 57}, "permittivity_at_633_nm": {"ε1": 5.7, "ε2": 27}, "dip_in_reflectance": {"wavelength_nm": 420, "reflectance_percent": 53}, "interband_ε2": {"0.5 eV": 91, "0.75 eV": 34, "1 eV": 25, "1.25 eV": 29, "1.5 eV": 27, "2 eV": 26, "3 eV": 21, "5 eV": 12}, "colour_CIELAB": {"L*": 79, "a*": -1, "b*": 0, "C*": 1}, "sunlight_absorbed_by_an_opaque_piece_percent": 41, "daylight_through_a_10_nm_film_percent": 16, "width_of_hyperbolic_range_eV": 0.0, "absorption_of_a_small_sphere_in_water_um2_per_um3": {"400 to 700 nm": 10, "700 to 1350 nm": 4.5}, "mean_interband_ε2_from_800_to_2500_nm": 35}, "structure": {"origin_choice": 2, "cell": {"a": 3.171, "c": 10.227}, "sites": [["Zr", "2c", 0.25, 0.25, 0.106], ["Ti", "2c", 0.25, 0.25, 0.4126], ["Ru", "2c", 0.25, 0.25, 0.7254]], "relaxed_in": "r²SCAN", "starting_structure": "a calculated one from the Alexandria database"}, "ground_state": {"method": "r²SCAN", "program": "dft", "energy_above_hull_meV_per_atom": 93, "magnetic_order": "none"}, "notes_on_the_results": {"notes": ["The free electrons' plasma energy is 4.03 eV (4.6 across c and 2.7 along c). The plasmon is given for light polarised across c, where the crystal conducts best. That polarisation's ε₁ first rises through zero at 0.99 eV, but with an ε₂ of 24 that is too damped to count as a plasmon. The lowest zero that is sharp, or has little loss, is the plasmon at 10.15 eV.", "For light polarised across c, the ε₂ of the transitions between bands is already over 1 at 0.3 eV, the lowest energy that is looked at, so no onset is given. A clear window, in which it stays under 1 just above the plasmon, is looked for only where the plasmon lies under 5 eV.", "The absorption of a small sphere of it in water has no strong, clear peak between 0.5 and 5 eV, but rises to 40 μm² per μm³ by 5 eV. The sphere's plasmon needs ε₁ near −3.5 and a small ε₂.", "From 2.55 eV to 2.76 eV, ε₁ is negative for one polarisation and positive for another, and that is the widest of several such stretches. But to count as hyperbolic it has to be larger in size than ε₂ in both, and no such range is 0.05 eV wide. Within that stretch it comes nearest at 2.65 eV, where ε is −1.2 + 23i across c and 1.3 + 25i along c."]}, "run_times": {"this_property": ["r²SCAN single point with independent-particle optics (6 atoms, 588 k-points, 147-point k-mesh for the optics, 103 bands, k·p interpolation between the k-points): 41 s on 4 vCPUs (Intel Xeon)."]}}